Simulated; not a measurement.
{"formula": "Sc6P5Se", "space_group": "C2/m", "property": "relaxed structure and formation energy", "method": {"name": "r²SCAN", "program": "dft", "known_error": "On compounds other than oxides and halides in our tests, it missed measured formation enthalpies by 0.06 eV per atom and volumes by 1.6% on average. Its competing phases and elements may have used any of our builds. Put on one zero, their energies agreed within 0.13 meV per atom in nine of ten, but about one magnetic run in fifty ended in another state."}, "notes": ["A learned potential took the relaxation's first steps, and DFT finished it. No distortion of lower symmetry was looked for, except any that an order of spins or orbitals brings, so the crystal may be unstable against one.", "The hull is built from a list of measured and predicted phases of these elements, in the same method. Most of those were relaxed by a learned potential and then loosely by DFT, which in a few left the potential's cell as it was.", "In our tests the cohesive energies of 22 transition metals missed by 0.4 eV per atom on average, and a compound carries its elements' errors in proportion.", "The states at the Fermi level are averaged over about 0.1 eV.", "A label such as Sc1 counts that element's sites, in the structure's order.", "The formation energy is relative to hcp Sc (ferromagnetic in r²SCAN, unlike the real metal; the moments lower that metal by about 40 meV per Sc atom), black P (measured enthalpies usually start from red P or else from white P, which lies higher) and trigonal Se.", "Our list of phases has no other structure of this formula, so none was compared."], "structure": {"cell": {"a": 6.541, "b": 11.323, "c": 6.541, "beta": 109.45}, "sites": [["Sc", "4i", 0.2416, 0, 0.7553], ["Sc", "8j", 0.2429, 0.1719, 0.2443], ["P", "2a", 0, 0, 0], ["P", "4g", 0, 0.336, 0], ["P", "4h", 0, 0.1671, 0.5], ["Se", "2d", 0, 0.5, 0.5]], "relaxed_in": "r²SCAN", "before_relaxation": {"source": "a calculated one from the Alexandria database", "space_group": "C2/m", "cell": {"a": 6.539, "b": 11.31, "c": 6.537, "beta": 109.48}, "sites": [["Sc", "4i", 0.2415, 0, 0.755], ["Sc", "8j", 0.2428, 0.1718, 0.2441], ["P", "2a", 0, 0, 0], ["P", "4g", 0, 0.3363, 0], ["P", "4h", 0, 0.1672, 0.5], ["Se", "2d", 0, 0.5, 0.5]]}}, "values": {"formation_energy_eV_per_atom": -1.769, "energy_above_hull_meV_per_atom": 0, "cohesive_energy_eV_per_atom": 5.4, "band_gap_eV": 0.0, "states_at_fermi_level_per_eV_per_atom": 0.17, "unenhanced_sommerfeld_coefficient_mJ_per_K2_per_mol_of_atoms": 0.41, "density_g_per_cm3": 3.66, "volume_Å3_per_atom": 19.03, "magnetic_order": "none", "dimensions_of_bonding": 3, "is_polar": false, "nearest_neighbours_Å": {"Sc–P": 2.6, "Sc–Se": 2.74}, "neighbours": {"Sc1": "5 P (1 at 2.60, 2 at 2.66 and 2 at 2.67 Å) and 1 Se at 2.74 Å [ScP₅Se octahedron]", "Sc2": "5 P (1 at 2.62, 2 at 2.66 and 2 at 2.68 Å), 1 Se at 2.75 Å and 12 Sc at 3.68 to 3.89 Å [ScP₅Se octahedron]", "P1": "6 Sc (2 at 2.60 and 4 at 2.68 Å)", "P2": "6 Sc (2 at 2.62, 2 at 2.66 and 2 at 2.68 Å)", "P3": "6 Sc (4 at 2.66 and 2 at 2.67 Å)", "Se": "6 Sc (2 at 2.74 and 4 at 2.75 Å)"}, "lowest_mixture_of_other_formulas": [{"formula": "Sc5P4Se", "space_group": "I4/m", "share_of_atoms": 0.833, "formation_energy_eV_per_atom": -1.776, "structure_is_from": "Alexandria"}, {"formula": "ScP", "space_group": "Fm-3m", "share_of_atoms": 0.167, "formation_energy_eV_per_atom": -1.693, "structure_is_from": "the Materials Project"}], "energy_above_that_mixture_meV_per_atom": -7}, "notes_on_the_results": {"notes": ["Through its 5 P and 1 Se, each Sc shares edges with 12 Sc, and corners with 6 Sc (Sc–P/Se–Sc 176 to 180°).", "The relaxed crystal is itself among the listed phases, one from Alexandria.", "No lower state came from starting with parallel spins."]}, "run_times": {"relaxation_and_ground_state": ["The learned potential PET-MAD, first guess at the structure, which DFT may not use (12 atoms): 14 s on 4 vCPUs (AMD EPYC).", "r²SCAN single point, 2 runs (12 atoms): 15 s (160 k-points, light settings) and 16 s (36 k-points, spin-polarised) on 4 vCPUs (AMD EPYC).", "r²SCAN single point, 3 runs (12 atoms): from 10 s (160 k-points, spin-polarised, light settings) to 12 s (448 k-points) on 16 vCPUs (AMD EPYC), summing to 32 s.", "r²SCAN relaxation (12 atoms, 192 k-points, 5 steps): 16 s on 16 vCPUs (AMD EPYC).", "r²SCAN single point with band energies (12 atoms, 6×6×6 k-mesh, bands at 276 k-points): 15 s on 16 vCPUs (AMD EPYC).", "Together these used 20 vCPU-minutes."]}}